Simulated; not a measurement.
{"formula": "Mg2HfNb3N6", "space_group": "C2/m", "property": "plasma frequency and Fermi velocity", "method": {"name": "r²SCAN", "program": "The DFT code and BoltzTraP2 26.3.1", "known_error": "In our tests on 28 metals, its plasma frequencies missed the measured ones by 13% in the median and were mostly too high, most of all in the magnets Fe and FeSn, at 1.7 and 2.6 times the measured."}, "notes": ["BoltzTraP2 interpolated the bands from 464 irreducible k-points. The sums over the Fermi surface are at 300 K, without spin–orbit coupling. The plasma frequency is Drude's, unscreened. All electrons are taken to have one mean free path λ, which isn't calculated. Correlations that make electrons heavier are left out."], "values": {"plasma_frequency_eV": 3.35, "rms_fermi_velocity_1e5_m_per_s": 3.95, "resistivity_times_mean_free_path_1e-16_ohm_m2": 19.0, "lowest_plasma_frequency_eV": 2.26, "highest_plasma_frequency_eV": 4.25, "resistivity_times_mean_free_path_along_best_axis_1e-16_ohm_m2": 12.7, "resistivity_times_mean_free_path_along_worst_axis_1e-16_ohm_m2": 35.9}, "structure": {"cell": {"a": 5.326, "b": 9.225, "c": 5.479, "beta": 108.42}, "sites": [["Mg", "4g", 0, 0.3349, 0], ["Hf", "2a", 0, 0, 0], ["Nb", "2d", 0, 0.5, 0.5], ["Nb", "4h", 0, 0.1827, 0.5], ["N", "4i", 0.2485, 0, 0.7398], ["N", "8j", 0.2478, 0.1679, 0.2418]], "relaxed_in": "r²SCAN", "starting_structure": "a calculated one from the Alexandria database"}, "ground_state": {"method": "r²SCAN", "program": "dft", "energy_above_hull_meV_per_atom": 86, "magnetic_order": "none"}, "notes_on_the_results": {"notes": ["The plasma frequency is 4.25 eV at 7° from the normal to the bc plane, 3.24 along b and 2.26 at 7° from c, with a root mean square of 3.35. On their own k-mesh, these sums have 0.29 states per eV and atom at the Fermi level.", "The resistivity times λ is 12.7 × 10⁻¹⁶ Ω m² at 7° from the normal to the bc plane, 19.4 along b and 35.9 at 7° from c, with a harmonic mean of 19.0."]}, "run_times": {"this_property": ["r²SCAN single point with band energies, 3 runs (12 atoms, 360 k-points): from 9 s (bands at 165 k-points) to 16 s (bands at 464 k-points) on 16 vCPUs (AMD EPYC), summing to 40 s.", "BoltzTraP2, band interpolation and Boltzmann transport, 2 runs (12 atoms, 4 bands): 4 s (165 irreducible k-points) and 4 s (464 irreducible k-points) on 4 vCPUs (AMD EPYC).", "Together these used 11 vCPU-minutes."]}}